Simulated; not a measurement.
{"formula": "Ba2InO3F", "space_group": "P4/nmm", "property": "point defect", "of": {"defect": "Sm on In's site"}, "method": {"name": "HSE06 supercell at one k-point, with the atoms held where r²SCAN left them after a search in PBEsol, and corrected for its size, with the 4f electrons of Sm held in the core, as many as Sm³⁺ has", "program": "VASP 6.6.1, with our DFT code for the band gap and the permittivities, and pydefect 0.10.1 for the correction", "known_error": "This sort of defect wasn't checked systematically, but donors' levels deeper than 0.1 eV were 0.3 eV from measured ones on average, and anion vacancies' 0.5 eV; any level at which the 4f shell of Sm gains or loses an electron is missing, and so is any charge that needs one; it binds localised holes less deeply than our study in r²SCAN, by up to 2 eV in the widest gaps."}, "notes": ["Charges from +2 to −2 were calculated, in a supercell of 112 atoms whose images lie 11.8 Å apart. There, at one mean-value k-point, away from Γ, VASP relaxed 15 defect structures with PBEsol, and then, with r²SCAN, the best at each charge that the defect held. A relaxation stops, often at its first step in the second functional, once it is predicted to gain under 4 meV more in the first or 8 meV in the second, and that gain is counted. One that runs out of steps may have up to 50 meV left. The size correction (after Kumagai and Oba) uses a static permittivity of 15 to 23 by axis.", "The 4f electrons of Sm are held in the core, so any band edge, level or trapping that they would bring is left out.", "An electron that might trap itself beside it wasn't sought. Only the nearest neighbours are listed, so longer bonds may be left out.", "The remaining notes are on the crystal's structure and ground state.", "The gap in r²SCAN is typically 20 to 30% too narrow, by our tests."], "caution": "Some of these results are doubtful; see the notes after them.", "values": {"host_band_gap_eV": 3.62, "stable_charges": [0], "transition_levels": []}, "structure": {"origin_choice": 2, "cell": {"a": 4.178, "c": 13.923}, "sites": [["Ba", "2c", 0.25, 0.25, 0.1021], ["Ba", "2c", 0.25, 0.25, 0.3801], ["In", "2c", 0.25, 0.25, 0.7663], ["O", "2c", 0.25, 0.25, 0.9179], ["O", "4f", 0.75, 0.25, 0.2591], ["F", "2c", 0.25, 0.25, 0.5743]], "relaxed_in": "r²SCAN", "starting_structure": "a calculated one from the Materials Project"}, "ground_state": {"method": "r²SCAN", "program": "our DFT code", "energy_above_hull_meV_per_atom": 0, "magnetic_order": "none"}, "notes_on_the_results": {"notes": ["VASP then ran HSE06 on two of the defect's structures and on the perfect cell, with the atoms held. Those are the states that were stable in r²SCAN or might become so, and the hybrid hasn't tested any other charge. The valence-band top is the perfect cell's highest level, moved by r²SCAN's step from its k-point to the true top, and the gap of 3.6 eV is HSE06's by our DFT code.", "The defect is neutral at every Fermi level, with no level found in the gap. No positive state was found to be stable in the gap (though the crossing (+1/0) lies only 0.30 eV inside the valence band). No negative state was found to be stable in the gap.", "Counting from the valence-band top, the study from r²SCAN's energies, in the same gap, has (+1/0) at 0.20 eV. That study's energy at a charge of +1 isn't plain r²SCAN's, whose self-interaction tends to spread a carrier. The trapped hole's energy is taken from its orbital, as calculated in the same structure without that carrier.", "At a charge of 0, it has 5 O at 2.20 to 2.23 Å and 1 F at 2.62 Å, where In had 5 O at 2.12 Å and 1 F at 2.67 Å.", "HSE06 often makes so wide a gap too narrow, by a few tenths of an eV or, in the widest, by over 2 eV, so levels may lie further from one edge or both than is given, and one just inside the true gap may be missed."]}, "run_times": {"this_property": ["Our DFT code, r²SCAN single point (14 atoms, 36 k-points): 6 s on 4 vCPUs (AMD EPYC).", "Our DFT code, HSE06 single point with band energies (14 atoms, 36 k-points, bands at 1 k-point): 43 s on 16 vCPUs (AMD EPYC).", "Our DFT code, r²SCAN single point with band energies (14 atoms, 147 k-points, bands at 4 k-points): 11 s on 4 vCPUs (AMD EPYC).", "Our DFT code, r²SCAN DFPT Γ-point phonons, permittivity and Born charges with their ground state (14 atoms, 36 k-points, further k-points of its own for the field's response): 23 s on 16 vCPUs (AMD EPYC).", "pydefect, finite-size charge corrections, 19 runs: 2 to 6 s each on 4 vCPUs (AMD EPYC), summing to 61 s.", "Its runs, timed or not, include those on the perfect crystal, and the semilocal search for the defect's structures."]}}